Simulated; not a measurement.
{"formula": "Ba2Mn(AsO4)2", "space_group": "P2_1/c", "property": "band gap and magnetic moments under pressure", "method": {"name": "r²SCAN+U (U = 1.7 eV on Mn), from cells of slightly less and more volume with the shape and atoms relaxed, at 0 K", "program": "dft", "known_error": "In our tests of r²SCAN on nine mostly stiff crystals without moments, the gap's dE/d ln V was on average 1.0 eV from the measured one and its dE/dP 7 meV per GPa, though a soft crystal's error per GPa can be many times that, and those tests say nothing of a magnet's slopes."}, "notes": ["The remaining notes are on the crystal's structure and ground state.", "In our tests on oxides of divalent Mn or Ni, the gap in r²SCAN with a U was mostly too narrow, by up to 1.8 eV.", "r²SCAN+U can choose the wrong magnetic order, or give one to a crystal that really has none."], "caution": "Some of these results are doubtful; see the notes after them.", "values": {"gap_slope_with_pressure_meV_per_GPa": 16.8, "gap_slope_with_log_volume_eV": -1.02, "least_direct_gap_slope_with_log_volume_eV": -0.98, "log_moment_slope_with_log_volume": 0.01, "hydrostatic_bulk_modulus_GPa": 60.6}, "structure": {"cell": {"a": 5.5, "b": 9.219, "c": 17.485, "beta": 107.91}, "sites": [["Ba", "4e", 0.0285, 0.1637, 0.2683], ["Ba", "4e", 0.1886, 0.6983, 0.9796], ["Mn", "4e", 0.4085, 0.0173, 0.1379], ["As", "4e", 0.1793, 0.0925, 0.9237], ["As", "4e", 0.4214, 0.1045, 0.6626], ["O", "4e", 0.1207, 0.6463, 0.6296], ["O", "4e", 0.2093, 0.103, 0.0217], ["O", "4e", 0.2446, 0.0346, 0.5736], ["O", "4e", 0.2357, 0.5731, 0.3898], ["O", "4e", 0.265, 0.6079, 0.8317], ["O", "4e", 0.3059, 0.2278, 0.1719], ["O", "4e", 0.3793, 0.0037, 0.7387], ["O", "4e", 0.3903, 0.2025, 0.8992]], "relaxed_in": "r²SCAN+U (U = 1.7 eV on Mn)", "starting_structure": "a calculated one from the Materials Project"}, "ground_state": {"method": "r²SCAN+U", "program": "dft", "energy_above_hull_meV_per_atom": 5, "band_gap_eV": 3.07, "magnetic_order": "antiferromagnetic"}, "notes_on_the_results": {"notes": ["With 2% less and more volume (steps of 0.02 in ln V), and the shape and atoms relaxed, in the same magnetic order, the pressure changes by +1.25 and −1.18 GPa, which is a bulk modulus of 60.6 GPa. Each 1% of volume changes a by 0.45%, b by 0.25% and c by 0.31%, and the angles too.", "The r²SCAN+U gap changes by +24 meV when squeezed and by −17 meV when stretched, so dE/d ln V is −1.02 eV and dE/dP is 16.8 meV per GPa.", "The least direct gap changes by +24 meV when squeezed and by −16 meV when stretched, so its dE/d ln V is −0.98 eV and its dE/dP is 16.1 meV per GPa.", "The integral of the spin density's size, which is 0.38 μB per atom, changes by −0.02% when squeezed and by +0.02% when stretched, so d ln m/d ln V is 0.01.", "A slope of under 1 eV in the volume is within the method's error, so even its sign is unsure."]}, "run_times": {"this_property": ["r²SCAN+U relaxation in a fixed cell, 9 runs (104 atoms, 24 k-points, spin-polarised): from 1.7 min (4 steps) to 5.8 min (6 steps) on 16 vCPUs, summing to 35 min.", "r²SCAN+U single point with band energies, 3 runs (104 atoms, 24 k-points, spin-polarised): from 2.7 min (bands at 25 k-points) to 6.2 min (bands at 24 k-points) on 16 vCPUs, summing to 14 min.", "Together these used 13 vCPU-hours."]}}